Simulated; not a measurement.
{"formula": "La2Hf2O7", "space_group": "P2_1", "property": "vacancy", "of": {"defect": "Hf vacancy", "charge": 0}, "method": {"name": "r²SCAN supercell, relaxed in a fixed cell", "program": "dft", "known_error": "In 25 pure metals the vacancy's energy was 0.3 eV from the measured one on average and up to 1.1 eV off, and five vacancies other than O's in compounds with a gap were 0.2 to 1.1 eV too low; no alloy or metallic compound was checked, and of magnetic compounds only two oxides, whose O vacancies were 0.3 and 0.9 eV too high."}, "notes": ["Only the neutral defect was calculated, though in a crystal with a gap a charged one may cost less.", "An element's sites are numbered in the order in which the structure lists them.", "The values leave out spin–orbit coupling.", "The remaining notes are on the crystal's structure and ground state.", "The gap in r²SCAN is typically 20 to 30% too narrow, by our tests."], "caution": "Some of these results are doubtful; see the notes after them.", "structure": {"cell": {"a": 8.038, "b": 5.726, "c": 13.765, "beta": 98.4}, "sites": [["La", "2a", 0.1425, 0, 0.069], ["La", "2a", 0.2278, 0.4459, 0.4052], ["La", "2a", 0.2815, 0.9353, 0.6204], ["La", "2a", 0.3566, 0.441, 0.9014], ["Hf", "2a", 0.0294, 0.4462, 0.6141], ["Hf", "2a", 0.0769, 0.9481, 0.8173], ["Hf", "2a", 0.4163, 0.4544, 0.1792], ["Hf", "2a", 0.4729, 0.9464, 0.3836], ["O", "2a", 0.0165, 0.1322, 0.6816], ["O", "2a", 0.0485, 0.7262, 0.5167], ["O", "2a", 0.0852, 0.2183, 0.9137], ["O", "2a", 0.1184, 0.6634, 0.7219], ["O", "2a", 0.1283, 0.7259, 0.9295], ["O", "2a", 0.1753, 0.3622, 0.1986], ["O", "2a", 0.2245, 0.0196, 0.3953], ["O", "2a", 0.2712, 0.3574, 0.5849], ["O", "2a", 0.3255, 0.0446, 0.802], ["O", "2a", 0.3774, 0.7514, 0.1067], ["O", "2a", 0.4078, 0.2444, 0.0595], ["O", "2a", 0.4293, 0.6257, 0.3206], ["O", "2a", 0.461, 0.7261, 0.5182], ["O", "2a", 0.4924, 0.6596, 0.7255]], "relaxed_in": "r²SCAN", "starting_structure": "a calculated one from the Materials Project"}, "values": {"formation_energy_with_its_atom_put_in_its_element_eV": null, "element_as": null, "change_of_net_moment_muB": null}, "ground_state": {"method": "r²SCAN", "program": "dft", "energy_above_hull_meV_per_atom": 40, "magnetic_order": "none"}, "notes_on_the_results": {"notes": ["Those differ slightly, which adds to the error of any difference between the runs, and can by itself fail a check.", "Its energy isn't settled. Of the 43 atoms over 5.6 Å away, it moves 1 by more than the 0.5 Å that is allowed. The largest such move is La's 0.57 Å, so the supercell may be too small for it, or the crystal unstable. In a supercell of 88 atoms that repeats every 9.9 Å, the calculation gave 14.76 eV for the vacancy on Hf4, against hcp Hf (space group P6_3/mmc). A lone vacancy's energy in this crystal may be very different, so nothing here counts as a value. A learned potential (PET-OMat) gave DFT its first guess. 20 further starting structures for DFT, on two of the sites, had a new bond or two between the vacancy's anions, or one anion moved into the empty site. Those gave no clearly lower form.", "The remaining notes are on the crystal's structure and ground state.", "The crystal lies 40 meV per atom above another structure of this formula, one from the Materials Project in space group Fd-3m."]}, "run_times": {"this_property": ["The learned potential PET-OMat, relaxations of a supercell with a vacancy (87 atoms, 4 defect positions): 3.5 min on 16 vCPUs (AMD EPYC).", "r²SCAN relaxation in a fixed cell, 27 runs (9 k-points): from 2.0 min (88 atoms, 8 steps) to 10 min (87 atoms, 14 steps) on 16 vCPUs (Intel Xeon), summing to 2.0 h.", "r²SCAN single point, 55 runs: from 25 s (44 atoms, 32 k-points) to 4.1 min (87 atoms, 9 k-points, spin-polarised) on 16 vCPUs (Intel Xeon), summing to 1.7 h.", "r²SCAN single point, 2 runs (87 atoms, 9 k-points, spin-polarised): 5.5 to 11 min each on 16 vCPUs (Intel Xeon).", "Together these used 64 vCPU-hours.", "Its runs, timed or not, include those on the perfect crystal, but not any shared ones behind its element's energy."]}}